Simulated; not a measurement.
{"title": "H₂(g) + Cl* → H* + HCl(g), at a surface Si atom on otherwise H-covered 4H-SiC(11-20)", "sort": "exchange with a surface group", "process": "epitaxy on 4H-SiC from the vapour, or its doping, pretreatment or contamination", "equation": "H₂(g) + Cl* → H* + HCl(g)", "surface": "H-covered 4H-SiC(11-20): the unreconstructed a-plane. Each dangling bond bears H, except at the reacting site. The site is two bonded surface atoms (Si and C), of which the first bears Cl and the second H. The step takes place at the first of those two atoms. In the equation, * marks a group on the surface.", "molecules": ["hydrogen"], "series": [{"series": "exchange with a surface group, as the face changes (reaction: H₂(g) + Cl* → H* + HCl(g); crystal: 4H-SiC; cover of the other sites: H; other atom's group: H)", "what_changes": "the face", "here": "(11-20), at a surface Si atom"}], "method": {"slab": "The slab has 5 atomic layers, and was built at the bulk's r²SCAN+rVV10 lattice constants. Its lowest layer is held, as is the underside's ending of H. The top's reconstruction and cover were chosen, and weren't tested against others. For this record DFT relaxed all but the 32 held atoms of the slab's 112 (Si₄₀C₄₀H₃₁Cl), in a periodic cell of 10.65 by 10.07 Å at 90° (1.07 nm²) that is 25 Å high.", "dft": "Plane-wave PAW DFT in our DFT code, with a cutoff of 510 eV (around which the plane waves fade out), a 2×2 mesh of k-points shifted from Γ by 0.5 and 0.5 of a step, Gaussian smearing of 0.02 eV and a dipole correction. Each gas is one molecule in a box, at the same cutoff. Structures were converged on r²SCAN+rVV10's own forces, to 0.03 eV/Å unless a doubt says otherwise, by our optimiser, in which a learned potential only chooses the next point. Each energy is then a single point with a search for lower electronic states, magnetic ones included. The values in HSE06-D3(BJ), rev-vdW-DF2, RPBE and ωB97M-V are such single points on r²SCAN+rVV10's structures, and not those methods' own minima or saddles. RPBE has no dispersion term, so can put a state that dispersion binds, as it does a large adsorbed molecule, far too high.", "search": "Paths were searched with the potential PET-MAD (PET-MAD-S 1.6, learned from r²SCAN without spin), with D3(BJ) added. From 1 choice of reacting atoms it relaxed 109 poses with the bonds half made, tried to climb from 2 of them to saddles, and drove the bonds from 10 other starts, and found 12 paths, repeats included. 2 of the lowest paths were then tried in DFT. The record gives one that runs downhill from the gas if there is one, and otherwise the lowest, preferring those without side reactions. Each saddle has a negative curvature in DFT, and was followed down on both sides. A lower path, or another reaction altogether, may exist. Any barrier between the gas and the path's start wasn't searched for in DFT.", "clusters": "A value “on a cluster” is the slab's in ωB97M-V, plus the named method's less ωB97M-V's on C3H11ClSi, which is cut from each structure around the reacting atoms, with H on its 7 cut bonds. A gas is its own cluster. Those runs are our DFT code's, all-electron and scalar-relativistic, with the functionals in x2c-TZVPPall with added diffuse functions, and with no counterpoise correction. CCSD(T) is on restricted Hartree–Fock orbitals, with a frozen core and frozen natural orbitals, in x2c-TZVPPall, and MP2 adds the step to x2c-QZVPPall with diffuse functions, without extrapolating. Whatever the cluster leaves out, such as most of a molecule's binding by dispersion, stays the hybrid's. As a test of the cut, the change from r²SCAN+rVV10 to ωB97M-V in the barrier differs by 0.03 eV between cluster and slab, or 1% of that value.", "zero_point_terms": "They are harmonic, from the vibrations of 9 atoms at and around the reacting bonds, with all the others held. Each is for r²SCAN+rVV10's own states, and needn't suit a method whose value is between others.", "warnings": "The optimiser's points go through the program's interface for dynamics, which can warn of a trajectory's energy whenever the search jumps to an unrelated structure. A real change of electronic state at a given structure shows against its single point, and is then listed as a doubt."}, "known_errors": ["This sort of step hasn't been checked against measurements. Where 17 of our saddles' energies from the gas were set against experiments, mostly for small molecules on silicon and metals, r²SCAN+rVV10 was off by 0.38 eV on average (70% of their mean size), and too low in 16. On the same structures the error was 0.30 eV (55%) in rev-vdW-DF2, 0.28 eV (51%) in RPBE.", "In 94 random steps of this kind, a second search with two to four times the tries found a path more than 0.1 eV lower, or one with no barrier, in 6, where barriers averaged 1.0 eV. Six slower ones hadn't ended, and neither search can find a mechanism that wasn't among its routes.", "On our structures, mostly of non-metals, VASP's single points repeated 133 of r²SCAN+rVV10's barriers to 0.008 eV on average (1% of their mean size), and 159 reaction energies to 0.012 eV (1%). A finer k-mesh moved such values by under 0.01 eV on average (under 1%), and by 0.17 eV at most.", "Energies are electronic ones, extrapolated to no smearing, with no zero-point, thermal or entropy terms and no spin–orbit coupling. They hold for this slab and coverage, and the slab's size wasn't varied for this case."], "reacting_bonds": {"site_and_mechanism": "the two bonds swap partners", "bonds_to_form": ["H113–Si9", "H114–Cl112"], "bonds_to_break": ["H113–H114", "Si9–Cl112"]}, "outcome": "One saddle was found on the path.", "values": [{"quantity": "barrier", "definition": "The energy of the saddle less that of the path's start.", "eV": {"r²SCAN+rVV10": 2.28, "CCSD(T) on a cluster": 2.51, "HSE06-D3(BJ)": 2.28, "rev-vdW-DF2": 2.23, "RPBE": 2.25, "ωB97M-V": 2.43}, "agreement": "The slab's 4 methods with dispersion span 0.20 eV, or 9% of r²SCAN+rVV10's value.", "zero_point_term_to_add_eV": {"r²SCAN+rVV10": 0.07}}, {"quantity": "saddle's energy from the gas", "definition": "The energy of the saddle less that of the reactants apart. It's negative where the saddle lies below the gas's level.", "eV": {"r²SCAN+rVV10": 2.23, "CCSD(T) on a cluster": 2.44, "HSE06-D3(BJ)": 2.2, "rev-vdW-DF2": 2.17, "RPBE": 2.28, "ωB97M-V": 2.36}, "agreement": "The slab's 4 methods with dispersion agree on the sign, and span 0.19 eV, or 9% of r²SCAN+rVV10's value. RPBE, without dispersion, has the same sign as r²SCAN+rVV10.", "zero_point_term_to_add_eV": {"r²SCAN+rVV10": 0.12}}, {"quantity": "reverse barrier", "definition": "The energy of the saddle less that of the path's end.", "eV": {"r²SCAN+rVV10": 1.4, "CCSD(T) on a cluster": 1.63, "HSE06-D3(BJ)": 1.43, "rev-vdW-DF2": 1.38, "RPBE": 1.61, "ωB97M-V": 1.54}, "agreement": "The slab's 4 methods with dispersion span 0.16 eV, or 11% of r²SCAN+rVV10's value.", "zero_point_term_to_add_eV": {"r²SCAN+rVV10": 0.0}}, {"quantity": "adsorption energy", "definition": "The energy of the path's start less that of the reactants apart. It's negative where the gas binds, before it reacts. Only places near the reacting sites were searched.", "eV": {"r²SCAN+rVV10": -0.05, "CCSD(T) on a cluster": -0.07, "HSE06-D3(BJ)": -0.07, "rev-vdW-DF2": -0.06, "RPBE": 0.03, "ωB97M-V": -0.07}, "agreement": "The slab's 4 methods with dispersion agree on the sign, and span 0.02 eV.", "zero_point_term_to_add_eV": {"r²SCAN+rVV10": 0.05}}, {"quantity": "reaction energy", "definition": "The energy of the products apart less that of the reactants apart. It's negative where the step releases energy. The surface after was relaxed from this path's end, and may not be in its lowest form.", "eV": {"r²SCAN+rVV10": 1.01, "CCSD(T) on a cluster": 0.96, "HSE06-D3(BJ)": 0.99, "rev-vdW-DF2": 0.96, "RPBE": 0.64, "ωB97M-V": 0.98}, "agreement": "The slab's 4 methods with dispersion agree on the sign, and span 0.05 eV, or 5% of r²SCAN+rVV10's value. RPBE, without dispersion, has the same sign as r²SCAN+rVV10.", "zero_point_term_to_add_eV": {"r²SCAN+rVV10": 0.09}}, {"quantity": "reaction energy before anything leaves", "definition": "The energy of the path's end less that of the reactants apart.", "eV": {"r²SCAN+rVV10": 0.83, "CCSD(T) on a cluster": 0.8, "HSE06-D3(BJ)": 0.77, "rev-vdW-DF2": 0.79, "RPBE": 0.67, "ωB97M-V": 0.82}, "agreement": "The slab's 4 methods with dispersion agree on the sign, and span 0.06 eV, or 7% of r²SCAN+rVV10's value. RPBE, without dispersion, has the same sign as r²SCAN+rVV10.", "zero_point_term_to_add_eV": {"r²SCAN+rVV10": 0.13}}, {"quantity": "desorption energy of what leaves", "definition": "The energy of the products apart less that of the path's end. It includes the surface's relaxation afterwards, and no barrier to it was searched for.", "eV": {"r²SCAN+rVV10": 0.18, "CCSD(T) on a cluster": 0.15, "HSE06-D3(BJ)": 0.22, "rev-vdW-DF2": 0.18, "RPBE": -0.03, "ωB97M-V": 0.16}, "agreement": "The slab's 4 methods with dispersion agree on the sign, and span 0.06 eV, or 33% of r²SCAN+rVV10's value.", "zero_point_term_to_add_eV": {"r²SCAN+rVV10": -0.03}}], "rate_constants": {"about": "log₁₀ of rates in s⁻¹ over one saddle at one site, by harmonic transition-state theory. Each takes its method's energies, and r²SCAN+rVV10's quantum vibrations of the atoms that the zero-point terms cover, with those under 50 cm⁻¹ raised to that. The spread is that of the methods with dispersion. It isn't the whole error, since tunnelling, other paths, anharmonic motion and the other atoms' entropy are left out. None is given where a barrier is too low for the theory, or from a molecule that the method binds by under 3kT. They haven't been checked against measurements, and aren't rates of growth or etching.", "tables": [{"of": "From the gas over the saddle. It's for a free site and an ideal gas at 1 Torr, and holds while adsorbed molecules mostly desorb again. None is given where they would mostly fill the site.", "rates": [{"celsius": 1100, "log10_per_second": {"r²SCAN+rVV10": -4.2, "CCSD(T) on a cluster": -5.0, "HSE06-D3(BJ)": -4.1, "rev-vdW-DF2": -4.0, "RPBE": -4.4, "ωB97M-V": -4.7}, "spread_in_decades": 1.0}, {"celsius": 1350, "log10_per_second": {"r²SCAN+rVV10": -2.9, "CCSD(T) on a cluster": -3.5, "HSE06-D3(BJ)": -2.8, "rev-vdW-DF2": -2.7, "RPBE": -3.0, "ωB97M-V": -3.3}, "spread_in_decades": 0.8}, {"celsius": 1600, "log10_per_second": {"r²SCAN+rVV10": -1.9, "CCSD(T) on a cluster": -2.4, "HSE06-D3(BJ)": -1.8, "rev-vdW-DF2": -1.7, "RPBE": -2.0, "ωB97M-V": -2.2}, "spread_in_decades": 0.7}]}]}, "states": {"about": "All of these are r²SCAN+rVV10's, unless a key names another method. An atom's number is its place in the cell, and a bonded neighbour is any atom within about 1.3 times the sum of the covalent radii, which at a saddle can be a mere contact. Energies count from the surface before the step, with any arriving gas far away. An imaginary wavenumber is from DFT's curvature along a direction that the optimiser's model gave, so its size is a lower limit. Stiff vibrations are the harmonic ones above 1300 cm⁻¹, of the atoms around the reacting bonds alone. A slab's gap and edges are those of the whole thin slab at its k-points, surface states and underside included, so they aren't the material's own. Those points omit Γ, so they can overstate even the slab's gap, and serve only to compare states. Where a molecule has no bound empty level, its LUMO is a state of its box. The dipole is the whole cell's, and is positive where its positive end is on top.", "in_order": [{"state": "the surface before the step", "is": "a minimum", "lengths_Å": {"Si9–Cl112": 2.1}, "stiff_vibrations_per_cm": [3026, 3046], "bonded_neighbours_Å": {"Si9": "C8 1.85, C11 1.86, C23 1.87, Cl112 2.10", "Cl112": "Si9 2.10"}, "bader_charges_e": {"Si9": 2.92, "Cl112": -0.79}, "gap_eV": {"r²SCAN+rVV10": 3.95, "HSE06-D3(BJ)": 4.55}, "band_edges_from_the_vacuum_eV": {"r²SCAN+rVV10": {"highest_filled": -5.85, "lowest_empty": -1.9}, "HSE06-D3(BJ)": {"highest_filled": -6.25, "lowest_empty": -1.7}}, "dipole_e_Å": -0.15}, {"state": "the arriving gas", "is": "a molecule of H₂", "lengths_Å": {"H113–H114": 0.74}, "stiff_vibrations_per_cm": [4431], "bonded_neighbours_Å": {"H113": "H114 0.74", "H114": "H113 0.74"}, "bader_charges_e": {"H113": 0.0, "H114": 0.0}, "homo_lumo_gap_eV": {"r²SCAN+rVV10": 10.91, "HSE06-D3(BJ)": 11.48}}, {"state": "the path's start", "is": "a minimum", "energy_eV": -0.05, "lengths_Å": {"H113–Si9": 5.57, "H114–Cl112": 3.46, "H113–H114": 0.74, "Si9–Cl112": 2.1}, "stiff_vibrations_per_cm": [3029, 3045, 4397], "bonded_neighbours_Å": {"Si9": "C8 1.85, C11 1.86, C23 1.87, Cl112 2.10", "Cl112": "Si9 2.10", "H113": "H114 0.74", "H114": "H113 0.74"}, "bader_charges_e": {"Si9": 2.92, "Cl112": -0.79, "H113": 0.0, "H114": 0.0, "sum over the atoms from the gas": 0.0}, "gap_eV": {"r²SCAN+rVV10": 3.95, "HSE06-D3(BJ)": 4.56}, "dipole_e_Å": -0.15}, {"state": "the saddle", "is": "a saddle", "energy_eV": 2.23, "lengths_Å": {"H113–Si9": 1.83, "H114–Cl112": 1.89, "H113–H114": 0.81, "Si9–Cl112": 2.54}, "angles_deg": {"H114–H113–Si9": 80, "Cl112–Si9–H113": 73, "H113–H114–Cl112": 159, "Si9–Cl112–H114": 47}, "imaginary_wavenumber_per_cm": 352, "stiff_vibrations_per_cm": [3052, 3063, 3294], "bonded_neighbours_Å": {"Si9": "H113 1.83, H114 1.87, C8 1.84, C11 1.84, C23 1.93, Cl112 2.54", "Cl112": "Si9 2.54", "H113": "H114 0.81, Si9 1.83", "H114": "H113 0.81, Si9 1.87"}, "bader_charges_e": {"Si9": 2.84, "Cl112": -0.7, "H113": -0.24, "H114": 0.14}, "gap_eV": {"r²SCAN+rVV10": 3.67, "HSE06-D3(BJ)": 4.3}, "dipole_e_Å": -0.48}, {"state": "the path's end", "is": "a minimum", "energy_eV": 0.83, "lengths_Å": {"H113–Si9": 1.51, "H114–Cl112": 1.29, "H113–H114": 1.72, "Si9–Cl112": 3.8}, "stiff_vibrations_per_cm": [2067, 2742, 3017, 3036], "bonded_neighbours_Å": {"Si9": "H113 1.51, C8 1.86, C11 1.87, C23 1.87", "Cl112": "H114 1.29", "H113": "Si9 1.51", "H114": "Cl112 1.29"}, "bader_charges_e": {"Si9": 2.88, "Cl112": -0.34, "H113": -0.7, "H114": 0.31}, "gap_eV": {"r²SCAN+rVV10": 3.95, "HSE06-D3(BJ)": 4.54}, "dipole_e_Å": -0.23}, {"state": "the surface after the step", "is": "a minimum", "lengths_Å": {"H113–Si9": 1.49}, "stiff_vibrations_per_cm": [2159, 3021, 3038], "bonded_neighbours_Å": {"Si9": "H113 1.49, C8 1.87, C11 1.87, C23 1.88", "H113": "Si9 1.49"}, "bader_charges_e": {"Si9": 2.88, "H113": -0.71}, "gap_eV": {"r²SCAN+rVV10": 3.95, "HSE06-D3(BJ)": 4.53}, "band_edges_from_the_vacuum_eV": {"r²SCAN+rVV10": {"highest_filled": -5.6, "lowest_empty": -1.65}, "HSE06-D3(BJ)": {"highest_filled": -5.99, "lowest_empty": -1.46}}, "dipole_e_Å": 0.0}, {"state": "the leaving gas", "is": "a molecule of HCl", "lengths_Å": {"H114–Cl112": 1.28}, "stiff_vibrations_per_cm": [2972], "bonded_neighbours_Å": {"Cl112": "H114 1.28", "H114": "Cl112 1.28"}, "bader_charges_e": {"Cl112": -0.29, "H114": 0.29}, "homo_lumo_gap_eV": {"r²SCAN+rVV10": 7.77, "HSE06-D3(BJ)": 8.29}}]}, "structures": {"about": "Positions in Å of the reacting groups and the atoms that hold them, with the vacuum along +z. The slab is periodic in its plane, so two bonded atoms may be printed a cell apart. The minima and saddles are r²SCAN+rVV10's.", "the path's start": "C8 6.20 4.39 13.31; Si9 4.48 5.08 13.33; C11 4.47 6.93 13.31; C23 3.55 4.40 11.85; Cl112 3.71 4.58 15.22; H113 0.02 5.27 16.66; H114 0.67 5.60 16.54", "the saddle": "C8 6.21 4.37 13.31; Si9 4.53 5.11 13.40; C11 4.44 6.95 13.31; C23 3.58 4.42 11.87; Cl112 4.83 5.32 15.91; H113 3.17 4.16 14.17; H114 3.54 4.43 14.84", "the path's end": "C8 6.19 4.39 13.31; Si9 4.45 5.05 13.32; C11 4.46 6.92 13.32; C23 3.55 4.40 11.81; Cl112 5.04 5.75 17.01; H113 3.75 4.58 14.56; H114 4.40 5.19 16.03"}, "run_times": ["relaxations with the learned potential PET-MAD and D3(BJ) (112 atoms): 28 s on 8 vCPUs (AMD EPYC).", "search for the step's paths with the learned potential PET-MAD and D3(BJ) (114 atoms): 1,704 s on 16 vCPUs (AMD EPYC).", "r²SCAN+rVV10 relaxation in our DFT code, with the learned potential PET-MAD choosing the steps, 3 runs (112 to 114 atoms): 68 to 95 s each on 16 vCPUs (Intel Xeon, Intel Xeon 6975P-C).", "r²SCAN+rVV10 single point in our DFT code, with a search for lower electronic states, 6 runs (112 to 114 atoms): 62 to 138 s each on 16 vCPUs (AMD EPYC, AMD EPYC 9755, Intel Xeon).", "r²SCAN+rVV10 relaxation of a molecule in our DFT code, with the learned potential PET-MAD choosing the steps, 2 runs (2 atoms): 15 to 25 s each on 8 vCPUs (AMD EPYC, AMD EPYC 9755).", "r²SCAN+rVV10 single point of a molecule in our DFT code, with a search for lower electronic states, 2 runs (2 atoms): 18 to 26 s each on 8 vCPUs (AMD EPYC, AMD EPYC 9755).", "r²SCAN+rVV10 search for saddles and their ends in our DFT code, with the learned potential PET-MAD choosing the steps (114 atoms): 461 s on 16 vCPUs (AMD EPYC).", "rev-vdW-DF2 single point of a molecule in our DFT code, with a search for lower electronic states, 2 runs (2 atoms): 9 to 21 s each on 8 vCPUs (AMD EPYC, AMD EPYC 9755).", "RPBE single point of a molecule in our DFT code, with a search for lower electronic states, 2 runs (2 atoms): 6 to 10 s each on 8 vCPUs (AMD EPYC, AMD EPYC 9755).", "HSE06-D3(BJ) single point of a molecule in our DFT code, with a search for lower electronic states, 2 runs (2 atoms): 9 to 18 s each on 8 vCPUs (AMD EPYC, AMD EPYC 9755).", "ωB97M-V single point of a molecule in our DFT code, with a search for lower electronic states, 2 runs (2 atoms): 22 to 62 s each on 8 vCPUs (AMD EPYC, AMD EPYC 9755).", "rev-vdW-DF2 single point in our DFT code, with a search for lower electronic states (112 atoms): 42 s on 16 vCPUs (AMD EPYC).", "RPBE single point in our DFT code, with a search for lower electronic states (112 atoms): 80 s on 16 vCPUs (AMD EPYC 9755).", "HSE06-D3(BJ) single point in our DFT code, with a search for lower electronic states (112 atoms): 275 s on 16 vCPUs (AMD EPYC).", "ωB97M-V single point in our DFT code, with a search for lower electronic states (112 atoms): 1,876 s on 16 vCPUs (Intel Xeon 6975P-C).", "rev-vdW-DF2 single points on 4 structures in our DFT code, with a search for lower electronic states (114 atoms): 230 s on 16 vCPUs (AMD EPYC).", "RPBE single points on 4 structures in our DFT code, with a search for lower electronic states (114 atoms): 453 s on 16 vCPUs (Intel Xeon).", "HSE06-D3(BJ) single points on 4 structures in our DFT code, with a search for lower electronic states (114 atoms): 2,237 s on 16 vCPUs (AMD EPYC 9755).", "ωB97M-V single points on 4 structures in our DFT code, with a search for lower electronic states (114 atoms): 4,461 s on 16 vCPUs (AMD EPYC).", "r²SCAN+rVV10 force constants by finite differences in our DFT code, 5 runs (112 to 114 atoms): 353 to 851 s each on 16 vCPUs (AMD EPYC, AMD EPYC 9755).", "r²SCAN+rVV10 force constants by finite differences in our DFT code, 2 runs (2 atoms): 22 to 31 s each on 8 vCPUs (AMD EPYC, AMD EPYC 9755).", "single points of a molecule or a capped cluster in HSE06-D3(BJ), ωB97M-V, r²SCAN+rVV10, in a triple-zeta basis, in our DFT code, 7 runs (2 to 16 atoms): 3 to 22 s each on 8 vCPUs (AMD EPYC, Intel Xeon).", "CCSD(T) of a molecule or a capped cluster in a triple-zeta basis, with MP2 in a quadruple-zeta one, in our DFT code, 7 runs (2 to 16 atoms): 3 to 217 s each on 8 vCPUs (AMD EPYC, Intel Xeon)."]}